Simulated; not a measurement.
{"formula": "CuPtS4", "space_group": "C2/c", "property": "one free layer's structure and bands, and the energy to peel it off the crystal", "method": {"name": "r²SCAN+rVV10", "program": "dft", "known_error": "In our tests its exfoliation energies lay within the wide scatter of measurements for three crystals and 35% under the one measurement for a fourth, and of gapless layers only graphene has been compared, whose work function it put 0.3 eV too low."}, "notes": ["Energies are for each Å² that the layer has in the crystal.", "The layer's values leave out spin–orbit coupling.", "The shortest contact between the crystal's layers is S–S.", "The layer was relaxed with about 14 Å of vacuum between its images, keeping its symmetry, and wasn't tested for distortions or unstable vibrations. Its cell is converged to about 0.3% by its stress, with any steps made between relaxations in fixed cells.", "The space group and the ground state are the bulk crystal's, as are the sizes of the errors in the later notes, though their warnings about the method hold for the layer too."], "caution": "Some of these results are doubtful; see the notes after them.", "values": {"exfoliation_energy_meV_per_Å2": 14.1, "exfoliation_energy_meV_per_atom": 70, "exfoliation_energy_without_relaxing_the_layer_meV_per_Å2": 17.2, "exfoliation_energy_from_a_better_stacking_meV_per_Å2": 20.4, "layer_band_gap_eV": 0.0, "layer_states_at_fermi_level_per_eV_per_atom": 0.46, "layer_work_function_eV": 5.3, "layer_magnetic_order": "none", "layer_thickness_between_outermost_nuclei_Å": 2.72, "layer_strain_when_freed_percent": {"least": -5.4, "greatest": -0.4}, "layer_spacing_in_the_crystal_Å": 4.38, "shortest_contact_between_layers_Å": 3.18}, "structure": {"free_layer": {"layer_group_in_its_standard_setting": "p112/a", "cell": {"a": 5.394, "b": 10.401, "gamma": 93.18}, "columns": ["element", "x", "y", "height_Å"], "atoms": [["Cu", 0.0, 0.25, -0.702], ["Cu", 0.0, 0.75, 0.702], ["Pt", 0.5, 0.0, 0.0], ["Pt", 0.5, 0.5, 0.0], ["S", 0.3804, 0.3261, -1.359], ["S", 0.6196, 0.1739, -1.359], ["S", 0.1163, 0.574, -0.362], ["S", 0.8837, 0.926, -0.362], ["S", 0.1163, 0.074, 0.362], ["S", 0.8837, 0.426, 0.362], ["S", 0.3804, 0.8261, 1.359], ["S", 0.6196, 0.6739, 1.359]], "relaxed_in": "r²SCAN+rVV10"}, "bulk_crystal": {"cell": {"a": 12.09, "b": 8.763, "c": 5.447, "beta": 115.51}, "sites": [["Cu", "4e", 0, 0.2206, 0.25], ["Pt", "4c", 0.25, 0.25, 0], ["S", "8f", 0.0695, 0.1413, 0.9482], ["S", "8f", 0.1863, 0.309, 0.5474]], "relaxed_in": "r²SCAN+rVV10", "starting_structure": "a calculated one from the Alexandria database"}}, "ground_state": {"method": "r²SCAN+rVV10", "program": "dft", "energy_above_hull_meV_per_atom": 146, "magnetic_order": "antiferromagnetic"}, "notes_on_the_results": {"notes": ["By an estimate from runs of rigid layers, the crystal would gain 6.3 meV/Å² by sliding its layers to another stacking.", "The crystal's moments died in the free layer, and its values are without them. A run can lose moments even where they would lower its energy, so the layer may still be magnetic.", "The remaining notes are on the crystal's structure and ground state.", "Only some starts reach its moments, and DFT often gives such a metal moments that the real one lacks, so this one's may not be real.", "The ground state's bands, in r²SCAN+rVV10, touch or overlap only slightly, and that functional can close a real gap."]}, "run_times": {"this_property": ["r²SCAN+rVV10 single point, 9 runs (12 atoms): from 16 s (66 k-points, cell with vacuum) to 1.8 min (750 k-points, spin-polarised) on 16 vCPUs (AMD EPYC), summing to 9.7 min.", "r²SCAN+rVV10 relaxation in a fixed cell, 9 runs (12 atoms, 50 k-points, cell with vacuum): from 19 s (5 steps) to 87 s (spin-polarised, 7 steps) on 16 vCPUs (AMD EPYC), summing to 7.2 min.", "r²SCAN+rVV10 single point with band energies (12 atoms, 66 k-points, bands at 118 k-points, cell with vacuum): 38 s on 16 vCPUs (AMD EPYC).", "Together these used 4.7 vCPU-hours."]}}